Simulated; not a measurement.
{"formula": "ZrTi3Ni12", "space_group": "P4/mmm", "property": "relaxed structure and formation energy", "method": {"name": "r²SCAN", "program": "dft", "known_error": "On alloys and other crystals with few anions or none in our tests, it missed measured formation enthalpies by 0.05 eV per atom and volumes by 1.5% on average. Its competing phases and elements may have used any of our builds. Put on one zero, their energies agreed within 0.13 meV per atom in nine of ten, but about one magnetic run in fifty ended in another state."}, "notes": ["A learned potential took the relaxation's first steps, and DFT finished it. No distortion of lower symmetry was looked for, except any that an order of spins or orbitals brings, so the crystal may be unstable against one.", "The hull is built from a list of measured and predicted phases of these elements, in the same method. Most of those were relaxed by a learned potential and then loosely by DFT, which in a few left the potential's cell as it was.", "In our tests the cohesive energies of 22 transition metals missed by 0.4 eV per atom on average, and a compound carries its elements' errors in proportion.", "The states at the Fermi level are averaged over about 0.1 eV.", "A label such as Ti1 counts that element's sites, in the structure's order.", "The formation energy is relative to ω-Zr (lower in r²SCAN than its usual form), ω-Ti (lower in r²SCAN than its usual form) and ferromagnetic fcc Ni.", "Our list of phases has no other structure of this formula, so none was compared."], "structure": {"cell": {"a": 3.614, "c": 14.397}, "sites": [["Zr", "1a", 0, 0, 0], ["Ti", "1b", 0, 0, 0.5], ["Ti", "2g", 0, 0, 0.2548], ["Ni", "1c", 0.5, 0.5, 0], ["Ni", "1d", 0.5, 0.5, 0.5], ["Ni", "2h", 0.5, 0.5, 0.2549], ["Ni", "4i", 0, 0.5, 0.133], ["Ni", "4i", 0, 0.5, 0.3774]], "relaxed_in": "r²SCAN", "before_relaxation": {"source": "a calculated one from the Alexandria database", "space_group": "P4/mmm", "cell": {"a": 3.652, "c": 14.555}, "sites": [["Zr", "1a", 0, 0, 0], ["Ti", "1b", 0, 0, 0.5], ["Ti", "2g", 0, 0, 0.2552], ["Ni", "1c", 0.5, 0.5, 0], ["Ni", "1d", 0.5, 0.5, 0.5], ["Ni", "2h", 0.5, 0.5, 0.2551], ["Ni", "4i", 0, 0.5, 0.1332], ["Ni", "4i", 0, 0.5, 0.3776]]}}, "values": {"formation_energy_eV_per_atom": -0.429, "energy_above_hull_meV_per_atom": 31, "cohesive_energy_eV_per_atom": 5.15, "band_gap_eV": 0.0, "states_at_fermi_level_per_eV_per_atom": 0.19, "unenhanced_sommerfeld_coefficient_mJ_per_K2_per_mol_of_atoms": 0.45, "density_g_per_cm3": 8.29, "volume_Å3_per_atom": 11.75, "magnetic_order": "none", "dimensions_of_bonding": 3, "is_polar": false, "nearest_neighbours_Å": {"Ni–Ni": 2.52, "Ti–Ni": 2.52, "Zr–Ni": 2.56}, "neighbours": {"Zr": "12 Ni (4 at 2.56 and 8 at 2.63 Å) [cuboctahedron]", "Ti1 and Ti2": "12 Ni at 2.52 to 2.56 Å [cuboctahedron]", "Ni1": "4 Zr at 2.56 Å and 8 Ni at 2.63 Å [cuboctahedron]", "Ni2, Ni3 and Ni5": "8 Ni at 2.52 to 2.56 Å and 4 Ti at 2.53 to 2.56 Å [cuboctahedron]", "Ni4": "2 Ti at 2.52 Å, 8 Ni (2 at 2.52, 4 at 2.56 and 2 at 2.63 Å) and 2 Zr at 2.63 Å [cuboctahedron]"}, "shortest_distances_of_other_pairs_Å": {"Ti–Ti": 3.53, "Zr–Zr": 3.61, "Zr–Ti": 3.67}, "lowest_mixture_of_other_formulas": [{"formula": "TiNi3", "space_group": "P6_3/mmc", "share_of_atoms": 0.75, "formation_energy_eV_per_atom": -0.465, "structure_is_from": "the Materials Project"}, {"formula": "ZrNi3", "space_group": "P6_3/mmc", "share_of_atoms": 0.25, "formation_energy_eV_per_atom": -0.441, "structure_is_from": "the Materials Project"}], "energy_above_that_mixture_meV_per_atom": 31}, "notes_on_the_results": {"notes": ["The relaxed crystal is itself among the listed phases, one from Alexandria.", "No lower state came from starting with parallel spins."]}, "run_times": {"relaxation_and_ground_state": ["The learned potential PET-OMat, first guess at the structure, which DFT may not use (16 atoms): 8 s on 4 vCPUs (Intel Xeon).", "r²SCAN single point, 4 runs (16 atoms): from 15 s (196 k-points, light settings) to 36 s (196 k-points, spin-polarised, light settings) on 4 vCPUs, summing to 1.8 min.", "r²SCAN single point (16 atoms, 1,176 k-points): 29 s on 16 vCPUs (Intel Xeon).", "r²SCAN relaxation (16 atoms, 200 k-points, 5 steps): 14 s on 16 vCPUs (Intel Xeon).", "r²SCAN single point with band energies (16 atoms, 256 k-points, bands at 141 k-points): 24 s on 16 vCPUs (Intel Xeon).", "Together these used 25 vCPU-minutes."]}}